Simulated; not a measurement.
{"title": "On LaF₃(0001), AlCl(CH₃)₂ hands one Cl to one La atom, and leaves with one of the surface's halogen atoms", "sort": "barrier of a ligand exchange", "process": "A model of a step in thermal atomic layer etching. Materials and reagents are varied systematically, so this pair needn't be a known or workable etch.", "equation": "F* + AlCl(CH₃)₂ → Cl* + AlF(CH₃)₂", "notation": "A star marks what is bound to the surface. Each gas is the one written molecule, though some would condense or form dimers, as those of Al and Ga do strongly.", "surface": "LaF₃(0001). The reacting atom is one of the top La atoms, chosen for its low coordination. It starts with 9 F as neighbours, of which no F is terminal. Only paths that hand the ligand to that atom were searched.", "series": [{"series": "On fluorides and fluorinated surfaces, AlCl(CH₃)₂ hands one Cl to a metal atom, and leaves with one of the surface's halogen atoms", "what_changes": "the surface", "here": "LaF₃(0001)"}, {"series": "On LaF₃(0001), a reagent hands one Cl to one La atom, and leaves with one of the surface's halogen atoms", "what_changes": "the reagent", "here": "AlCl(CH₃)₂"}, {"series": "On LaF₃(0001), a compound of Al hands one Cl to one La atom, and leaves with one of the surface's halogen atoms", "what_changes": "the ligands that stay", "here": "AlCl(CH₃)₂"}, {"series": "On LaF₃(0001), Al(CH₃)₂L hands one L to one La atom, and leaves with one of the surface's halogen atoms", "what_changes": "the ligand L", "here": "Cl"}, {"series": "On LaF₃(0001), AlCl(CH₃)₂ hands one Cl after another to one La atom", "what_changes": "the number that the atom has already", "here": 0}], "method": {"slab": "The slab was cut from the crystal, at r²SCAN+rVV10's lattice, as a stoichiometric and nonpolar one whose ending the learned potential PET-MAD chose. Both its sides were relaxed in r²SCAN+rVV10 before its lowest atoms were held. For this record DFT relaxed all but the 24 held atoms of the slab's 108 (La₂₇F₈₁), in a periodic cell of 12.39 by 12.39 Å at 60° (1.33 nm²) that is 27.5 Å high.", "dft": "Plane-wave PAW DFT, with a cutoff of 570 eV (around which the plane waves fade out), the Γ point alone, Gaussian smearing of 0.02 eV and a dipole correction. Each gas is one molecule in a box, at the same cutoff. Structures were converged on r²SCAN+rVV10's own forces, to 0.03 eV/Å unless a doubt says otherwise, by our optimiser, in which a learned potential only chooses the next point. Each energy is then a single point with a search for lower electronic states, magnetic ones included. The values in HSE06-D3(BJ), rev-vdW-DF2, RPBE and ωB97M-V are such single points on r²SCAN+rVV10's structures, and not those methods' own minima or saddles. RPBE has no dispersion term, so can put a state that dispersion binds, as it does a large adsorbed molecule, far too high.", "search": "Paths were searched with the potential PET-MAD (PET-MAD-S 1.6, learned from r²SCAN without spin), with D3(BJ) added. From 16 choices of reacting atoms it relaxed 206 poses with the bonds half made, tried to climb from 39 of them to saddles, and drove the bonds from 20 other starts, and found 34 paths, repeats included. The choices were of these sorts: Al goes to a bridging F of the same La atom; Al goes to a bridging F that isn't bonded to that La atom. 4 of the lowest paths were then tried in the DFT run that was kept. The record gives one that runs downhill from the gas if there is one, and otherwise the lowest, preferring those without side reactions. Each saddle has a negative curvature in DFT, and was followed down on both sides. A lower path, or another reaction altogether, may exist. Any barrier between the gas and the path's start wasn't searched for in DFT. Where a path's products lie above its saddle, it was ranked mostly by their energy in the potential. The potential also searched for deeper bound states, from about 30 starts in which the ligand had already passed. In r²SCAN+rVV10, none had a rise to the products over 0.1 eV above the path's largest.", "zero_point_terms": "They are harmonic, from the vibrations of 13 atoms at and around the reacting bonds, with all the others held.", "warnings": "The optimiser's points go through the program's interface for dynamics, which can warn of a trajectory's energy whenever the search jumps to an unrelated structure. A real change of electronic state at a given structure shows against its single point, and is then listed as a doubt."}, "known_errors": ["This sort missed our check against the temperatures at which chlorosilanes begin to exchange Cl for F on fluoride powders, which tests only an order. Over 14 cases, the path's highest point over the free reagent in r²SCAN+rVV10 put 16 of 22 like pairs (73%) in the measured order, where the mark was 75% and chance gives 50%. No other reagent or sort of surface was tested. Si(CH₃)₄, which doesn't react, lay above SiCl₄ on 5 of the 5 fluorides that have both values, where the mark was 5 of 6. No single step's measured barrier was found.", "A search with twice the effort and another seed led DFT to a highest saddle or a product over 0.1 eV lower in 8 of 28 repeated cases (by up to 1.19 eV), and to another sort of outcome in 3. On bare oxides alone, it found a lower one in 4 of 7. A finer k-mesh changed 14 cases' energies by 0.003 eV on average (0.4% of their mean size), and by at most 0.01.", "Molecules and crystals passed our check of the changes between like cases, against measured or tabulated enthalpies, which include the vibrations that these energies lack. r²SCAN+rVV10's mean errors, with their shares of the enthalpies' mean size, were 0.17 eV (5%) for 19 sublimations of halides, 0.10 eV (9%) for 13 gaseous dimers and adducts, 0.31 eV (33%) for 9 gas reactions that each exchange two to four F for Cl (half of it from InF₃ alone) and 0.33 eV (35%) for 4 reactions that form gaseous acetylacetonates. In the first two groups its values mostly lie above the enthalpies. On r²SCAN+rVV10's structures the four shares were 4, 8, 50 and 52% in HSE06-D3(BJ); 11, 10, 39 and 46% in rev-vdW-DF2; 43, 42, 41 and 53% in RPBE; 4, 5, 35 and 24% in ωB97M-V.", "Energies are electronic ones, extrapolated to no smearing, with no zero-point, thermal or entropy terms and no spin–orbit coupling. They hold for this slab and coverage, and the slab's size wasn't varied for this case."], "doubts": ["Some of these results are doubtful; see the notes after them."], "reacting_bonds": {"site_and_mechanism": "Al goes to a bridging F of the same La atom", "bonds_to_form": ["Cl110–La27", "Al109–F98"], "bonds_to_break": ["Al109–Cl110"], "bonds_free_to_break_or_stay": ["F98–La7", "F98–La27"]}, "outcome": "One saddle was found on the path. The step's largest rise is from the path's end to the products apart.", "values": [{"quantity": "barrier", "definition": "The energy of the saddle less that of the adsorbed complex. The path itself starts 0.18 eV above the latter, and no barrier between those two was calculated.", "eV": {"r²SCAN+rVV10": 0.57, "HSE06-D3(BJ)": 0.57, "rev-vdW-DF2": 0.47, "RPBE": 0.45, "ωB97M-V": 0.48}, "agreement": "The slab's 4 methods with dispersion span 0.10 eV, or 18% of r²SCAN+rVV10's value.", "zero_point_term_to_add_eV": {"r²SCAN+rVV10": -0.01}}, {"quantity": "saddle's energy from the gas", "definition": "The energy of the saddle less that of the reactants apart. It's negative where the saddle lies below the gas's level.", "eV": {"r²SCAN+rVV10": -1.37, "HSE06-D3(BJ)": -1.43, "rev-vdW-DF2": -1.15, "RPBE": -0.2, "ωB97M-V": -1.44}, "agreement": "The slab's 4 methods with dispersion agree on the sign, and span 0.29 eV, or 21% of r²SCAN+rVV10's value. RPBE, without dispersion, has the same sign as r²SCAN+rVV10.", "zero_point_term_to_add_eV": {"r²SCAN+rVV10": 0.05}}, {"quantity": "reverse barrier", "definition": "The energy of the saddle less that of the path's end.", "eV": {"r²SCAN+rVV10": 1.15, "HSE06-D3(BJ)": 1.16, "rev-vdW-DF2": 1.0, "RPBE": 0.85, "ωB97M-V": 1.1}, "agreement": "The slab's 4 methods with dispersion span 0.16 eV, or 14% of r²SCAN+rVV10's value.", "zero_point_term_to_add_eV": {"r²SCAN+rVV10": -0.01}}, {"quantity": "largest rise", "definition": "Each method's own largest rise from one state to a later one, between the reactants and the products, among the states that it calculated. In r²SCAN+rVV10 it's from the path's end to the products apart.", "eV": {"r²SCAN+rVV10": 2.14, "HSE06-D3(BJ)": 2.15, "rev-vdW-DF2": 1.81, "RPBE": 0.9, "ωB97M-V": 2.11}, "agreement": "The slab's 4 methods with dispersion span 0.34 eV, or 16% of r²SCAN+rVV10's value.", "zero_point_term_to_add_eV": {"r²SCAN+rVV10": -0.05}}, {"quantity": "adsorption energy", "definition": "The energy of the adsorbed complex less that of the reactants apart. It's negative where the gas binds. That state is a chemically bound adduct, with Al109–F97 formed. Only places near the reacting sites were searched.", "eV": {"r²SCAN+rVV10": -1.94, "HSE06-D3(BJ)": -2.01, "rev-vdW-DF2": -1.62, "RPBE": -0.64, "ωB97M-V": -1.92}, "agreement": "The slab's 4 methods with dispersion agree on the sign, and span 0.39 eV, or 20% of r²SCAN+rVV10's value. RPBE, without dispersion, has the same sign as r²SCAN+rVV10.", "zero_point_term_to_add_eV": {"r²SCAN+rVV10": 0.05}}, {"quantity": "reaction energy", "definition": "The energy of the products apart less that of the reactants apart. It's negative where the step releases energy. The surface after was relaxed from this path's end, and may not be in its lowest form.", "eV": {"r²SCAN+rVV10": -0.37, "HSE06-D3(BJ)": -0.45, "rev-vdW-DF2": -0.35, "RPBE": -0.15, "ωB97M-V": -0.44}, "agreement": "The slab's 4 methods with dispersion agree on the sign, and span 0.10 eV, or 27% of r²SCAN+rVV10's value. RPBE, without dispersion, has the same sign as r²SCAN+rVV10.", "zero_point_term_to_add_eV": {"r²SCAN+rVV10": 0.01}}, {"quantity": "reaction energy before anything leaves", "definition": "The energy of the path's end less that of the reactants apart.", "eV": {"r²SCAN+rVV10": -2.52, "HSE06-D3(BJ)": -2.59, "rev-vdW-DF2": -2.15, "RPBE": -1.05, "ωB97M-V": -2.54}, "agreement": "The slab's 4 methods with dispersion agree on the sign, and span 0.44 eV, or 17% of r²SCAN+rVV10's value. RPBE, without dispersion, has the same sign as r²SCAN+rVV10.", "zero_point_term_to_add_eV": {"r²SCAN+rVV10": 0.06}}, {"quantity": "desorption energy of what leaves", "definition": "The energy of the products apart less that of the path's end. It includes the surface's relaxation afterwards, and no barrier to it was searched for.", "eV": {"r²SCAN+rVV10": 2.14, "HSE06-D3(BJ)": 2.15, "rev-vdW-DF2": 1.81, "RPBE": 0.9, "ωB97M-V": 2.11}, "agreement": "The slab's 4 methods with dispersion agree on the sign, and span 0.34 eV, or 16% of r²SCAN+rVV10's value. RPBE, without dispersion, has the same sign as r²SCAN+rVV10.", "zero_point_term_to_add_eV": {"r²SCAN+rVV10": -0.05}}], "rate_constants": {"about": "log₁₀ of rates in s⁻¹ over one saddle at one site, by harmonic transition-state theory. Each takes its method's energies, and r²SCAN+rVV10's quantum vibrations of the atoms that the zero-point terms cover, with those under 50 cm⁻¹ raised to that. The spread is that of the methods with dispersion. It isn't the whole error, since tunnelling, other paths, anharmonic motion and the other atoms' entropy are left out. None is given where a barrier is too low for the theory, or from a molecule that the method binds by under 3kT. They haven't been checked against measurements, and aren't rates of growth or etching.", "tables": [{"of": "From the adsorbed complex over the saddle. The molecule can desorb instead, so this doesn't rank gases by how readily they react. The products lie above this saddle, so the whole step can be far slower.", "rates": [{"celsius": 150, "log10_per_second": {"r²SCAN+rVV10": 6.3, "HSE06-D3(BJ)": 6.2, "rev-vdW-DF2": 7.5, "RPBE": 7.8, "ωB97M-V": 7.4}, "spread_in_decades": 1.3}, {"celsius": 250, "log10_per_second": {"r²SCAN+rVV10": 7.6, "HSE06-D3(BJ)": 7.6, "rev-vdW-DF2": 8.6, "RPBE": 8.8, "ωB97M-V": 8.5}, "spread_in_decades": 1.0}, {"celsius": 350, "log10_per_second": {"r²SCAN+rVV10": 8.5, "HSE06-D3(BJ)": 8.5, "rev-vdW-DF2": 9.3, "RPBE": 9.5, "ωB97M-V": 9.3}, "spread_in_decades": 0.8}]}, {"of": "Backwards from the path's end over the saddle. The molecule can desorb instead, so this doesn't rank gases by how readily they react.", "rates": [{"celsius": 150, "log10_per_second": {"r²SCAN+rVV10": -0.4, "HSE06-D3(BJ)": -0.6, "rev-vdW-DF2": 1.3, "RPBE": 3.1, "ωB97M-V": 0.2}, "spread_in_decades": 1.9}, {"celsius": 250, "log10_per_second": {"r²SCAN+rVV10": 2.2, "HSE06-D3(BJ)": 2.1, "rev-vdW-DF2": 3.6, "RPBE": 5.1, "ωB97M-V": 2.7}, "spread_in_decades": 1.5}, {"celsius": 350, "log10_per_second": {"r²SCAN+rVV10": 4.0, "HSE06-D3(BJ)": 3.9, "rev-vdW-DF2": 5.2, "RPBE": 6.4, "ωB97M-V": 4.4}, "spread_in_decades": 1.3}]}]}, "notes": ["The potential also found a route to the products apart with no saddle, whose top it puts at -0.4 eV, so the gas may be able to leave without crossing this one.", "The bond Al109–F98 is already made at the path's start, so the reagent is chemically bound there, and any barrier to that bond's forming is unknown.", "The first search's path had its top at -1.37 eV from the reactants apart in r²SCAN+rVV10, and a saddle at which none of the step's bonds was clearly changing. So the search was repeated from another seed. That gave a path whose saddles and end reach -1.19 eV, and whose reaction energy is -0.32 eV. It may have had no saddle, or a higher start. It was less sound or not clearly better, so this record gives the first. The first's reaction energy is -0.37 eV."], "states": {"about": "All of these are r²SCAN+rVV10's, unless a key names another method. An atom's number is its place in the cell, and a bonded neighbour is any atom within about 1.3 times the sum of the covalent radii, which at a saddle can be a mere contact. Energies count from the surface before the step, with any arriving gas far away. An imaginary wavenumber is from DFT's curvature along a direction that the optimiser's model gave, so its size is a lower limit. A slab's gap and edges are those of the whole thin slab at its k-points, surface states and underside included, so they aren't the material's own. Where a molecule has no bound empty level, its LUMO is a state of its box. The dipole is the whole cell's, and is positive where its positive end is on top.", "in_order": [{"state": "the surface before the step", "is": "a minimum", "lengths_Å": {"F98–La7": 2.42, "F98–La27": 2.37}, "bonded_neighbours_Å": {"La7": "9 F at 2.37 to 2.97", "La27": "9 F at 2.37 to 2.97", "F98": "La27 2.37, La7 2.42"}, "bader_charges_e": {"La7": 2.39, "La27": 2.39, "F98": -0.79}, "gap_eV": {"r²SCAN+rVV10": 6.93, "HSE06-D3(BJ)": 9.03}, "band_edges_from_the_vacuum_eV": {"r²SCAN+rVV10": {"highest_filled": -8.97, "lowest_empty": -2.04}, "HSE06-D3(BJ)": {"highest_filled": -10.03, "lowest_empty": -1.0}}, "dipole_e_Å": 0.01}, {"state": "the arriving gas", "is": "a molecule of AlC₂H₆Cl", "lengths_Å": {"Al109–Cl110": 2.11}, "bonded_neighbours_Å": {"Al109": "C115 1.94, C111 1.94, Cl110 2.11", "Cl110": "Al109 2.11"}, "bader_charges_e": {"Al109": 2.36, "Cl110": -0.85}, "homo_lumo_gap_eV": {"r²SCAN+rVV10": 5.82, "HSE06-D3(BJ)": 6.49}}, {"state": "the adsorbed complex", "is": "a minimum off the path, the lowest that was found with the gas whole, which may lie at another site", "energy_eV": -1.94, "lengths_Å": {"Al109–Cl110": 2.21, "Al109–F97": 1.8, "Cl110–La27": 3.03}, "bonded_neighbours_Å": {"La27": "9 F at 2.40 to 3.06, Cl110 3.03", "F97": "Al109 1.80, La5 2.54, La22 2.57", "Al109": "F97 1.80, C111 1.94, C115 1.96, Cl110 2.21", "Cl110": "Al109 2.21, La27 3.03"}, "bader_charges_e": {"La27": 2.38, "F97": -0.89, "Al109": 2.44, "Cl110": -0.82, "sum over the atoms from the gas": 0.08}, "gap_eV": {"r²SCAN+rVV10": 4.3, "HSE06-D3(BJ)": 6.05}, "dipole_e_Å": -0.25, "other_bonds_since_the_reactants": "F97–Al109 formed"}, {"state": "the path's start", "is": "a minimum", "energy_eV": -1.76, "lengths_Å": {"Cl110–La27": 3.02, "Al109–F98": 1.74, "Al109–Cl110": 2.39, "F98–La7": 2.42, "F98–La27": 5.26}, "other_bonds_since_the_reactants": "La7–Cl110 and La19–Cl110 formed"}, {"state": "the saddle", "is": "a saddle", "energy_eV": -1.37, "lengths_Å": {"Cl110–La27": 2.96, "Al109–F98": 1.69, "Al109–Cl110": 3.63, "F98–La7": 2.48, "F98–La27": 5.51}, "angles_deg": {"Al109–Cl110–La27": 155, "F98–La27–Cl110": 27, "Cl110–Al109–F98": 61, "La7–F98–Al109": 146, "La27–F98–Al109": 116}, "imaginary_wavenumber_per_cm": 52, "bonded_neighbours_Å": {"La7": "9 F at 2.39 to 2.83, Cl110 3.16", "La27": "8 F at 2.42 to 2.77, Cl110 2.96", "F98": "Al109 1.69, La7 2.48", "Al109": "F98 1.69, C115 1.93, C111 1.94", "Cl110": "La27 2.96, La19 3.09, La7 3.16"}, "bader_charges_e": {"La7": 2.39, "La27": 2.37, "F98": -0.88, "Al109": 2.42, "Cl110": -0.76}, "gap_eV": {"r²SCAN+rVV10": 5.25, "HSE06-D3(BJ)": 6.74}, "dipole_e_Å": 0.21, "other_bonds_since_the_reactants": "La19–Cl110 formed"}, {"state": "the path's end", "is": "a minimum", "energy_eV": -2.52, "lengths_Å": {"Cl110–La27": 2.89, "Al109–F98": 1.74, "Al109–Cl110": 4.79, "F98–La7": 2.44, "F98–La27": 5.62}, "bonded_neighbours_Å": {"La7": "9 F at 2.39 to 2.96, Cl110 3.08", "La27": "8 F at 2.42 to 2.81, Cl110 2.89", "F98": "Al109 1.74, La7 2.44", "Al109": "F98 1.74, F91 1.80, C111 1.94, C115 1.96", "Cl110": "La27 2.89, La19 3.06, La7 3.08"}, "bader_charges_e": {"La7": 2.38, "La27": 2.36, "F98": -0.87, "Al109": 2.48, "Cl110": -0.74}, "gap_eV": {"r²SCAN+rVV10": 4.36, "HSE06-D3(BJ)": 6.18}, "dipole_e_Å": -0.2, "other_bonds_since_the_reactants": "La7–Cl110, La19–Cl110 and F91–Al109 formed"}, {"state": "the surface after the step", "is": "a minimum", "lengths_Å": {"Cl110–La27": 2.92}, "bonded_neighbours_Å": {"La7": "8 F at 2.36 to 2.87, Cl110 3.07", "La27": "8 F at 2.42 to 2.80, Cl110 2.92", "Cl110": "La27 2.92, La7 3.07, La19 3.10"}, "bader_charges_e": {"La7": 2.37, "La27": 2.37, "Cl110": -0.75}, "gap_eV": {"r²SCAN+rVV10": 5.94, "HSE06-D3(BJ)": 7.7}, "band_edges_from_the_vacuum_eV": {"r²SCAN+rVV10": {"highest_filled": -8.21, "lowest_empty": -2.27}, "HSE06-D3(BJ)": {"highest_filled": -8.86, "lowest_empty": -1.16}}, "dipole_e_Å": -0.13, "other_bonds_since_the_reactants": "La7–Cl110 and La19–Cl110 formed"}, {"state": "the leaving gas", "is": "a molecule of AlC₂H₆F", "lengths_Å": {"Al109–F98": 1.66}, "bonded_neighbours_Å": {"F98": "Al109 1.66", "Al109": "F98 1.66, C111 1.94, C115 1.94"}, "bader_charges_e": {"F98": -0.89, "Al109": 2.41}, "homo_lumo_gap_eV": {"r²SCAN+rVV10": 6.15, "HSE06-D3(BJ)": 6.69}}]}, "structures": {"about": "Positions in Å of the reacting groups and the atoms that hold them, with the vacuum along +z. The minima and saddles are r²SCAN+rVV10's. The slab is periodic in its plane, so two bonded atoms may be printed a cell apart.", "the path's start": "La7 6.16 -1.22 14.52; La19 8.35 2.33 14.48; La27 3.96 2.44 14.47; F91 8.89 -2.86 15.69; F98 6.62 -1.41 16.88; Al109 6.56 -0.16 18.09; Cl110 6.03 1.52 16.48; C111 8.35 0.31 18.68; H112 8.80 -0.49 19.27; H113 9.02 0.50 17.83; H114 8.36 1.21 19.30; C115 4.95 -0.29 19.17; H116 4.99 -1.12 19.88; H117 4.77 0.61 19.75; H118 4.07 -0.45 18.53", "the saddle": "La7 6.14 -1.18 14.50; La19 8.31 2.33 14.48; La27 3.99 2.44 14.49; F91 8.95 -2.93 15.77; F98 6.82 -1.66 16.83; Al109 7.86 -1.23 18.10; Cl110 6.04 1.38 16.35; C111 9.69 -0.66 17.81; H112 10.30 -1.53 17.51; H113 9.80 0.14 17.08; H114 10.13 -0.30 18.74; C115 6.99 -1.53 19.80; H116 6.87 -2.60 19.98; H117 7.55 -1.12 20.64; H118 5.99 -1.09 19.81", "the path's end": "La7 6.17 -1.16 14.56; La19 8.31 2.32 14.51; La27 4.00 2.42 14.48; F91 9.00 -2.82 15.86; F98 6.80 -1.86 16.82; Al109 8.16 -2.73 17.45; Cl110 6.01 1.39 16.29; C111 9.26 -1.62 18.61; H112 10.23 -2.07 18.81; H113 9.43 -0.64 18.16; H114 8.80 -1.43 19.59; C115 7.74 -4.63 17.69; H116 6.95 -5.04 17.05; H117 8.62 -5.27 17.58; H118 7.37 -4.83 18.71"}, "notes_on_the_results": {"doubts": ["At the saddle none of the step's own bonds is clearly forming or breaking: each is either well beyond a bond's length or little changed by the unstable mode, in which H117 moves most. So it's either a very loose saddle or that of another motion on the way, such as a group's turning. Values that rest on it are this path's, and a better path may lie lower."]}, "run_times": ["search for a molecule's low forms with the learned potential OrbMol-v2, 2 runs (10 atoms): 18 to 21 s each on 8 vCPUs (AMD EPYC).", "search for the step's paths with the learned potential PET-MAD and D3(BJ), 2 runs (118 atoms): 3,116 to 4,118 s each on 16 vCPUs (AMD EPYC, Intel Xeon).", "r²SCAN+rVV10 relaxation, with the learned potential PET-MAD choosing the steps, 14 runs (108 to 118 atoms): 36 to 170 s each on 16 vCPUs (AMD EPYC, Intel Xeon).", "r²SCAN+rVV10 single point, with a search for lower electronic states, 20 runs (108 to 118 atoms): 60 to 338 s each on 16 vCPUs (AMD EPYC, AMD EPYC 9755, Intel Xeon).", "r²SCAN+rVV10 relaxation of a molecule in the DFT code, with the learned potential PET-MAD choosing the steps, 4 runs (10 atoms): 19 to 49 s each on 8 vCPUs (AMD EPYC, Intel Xeon).", "r²SCAN+rVV10 single point of a molecule in the DFT code, with a search for lower electronic states, 6 runs (10 atoms): 26 to 54 s each on 8 vCPUs (AMD EPYC, Intel Xeon).", "r²SCAN+rVV10 search for saddles and their ends in the DFT code, with the learned potential PET-MAD choosing the steps, 2 runs (118 atoms): 1,322 to 1,551 s each on 16 vCPUs (AMD EPYC, Intel Xeon).", "rev-vdW-DF2 single point of a molecule in the DFT code, with a search for lower electronic states, 5 runs (10 atoms): 18 to 39 s each on 8 vCPUs (AMD EPYC, Intel Xeon).", "RPBE single point of a molecule in the DFT code, with a search for lower electronic states, 5 runs (10 atoms): 11 to 51 s each on 8 vCPUs (AMD EPYC, Intel Xeon).", "HSE06-D3(BJ) single point of a molecule in the DFT code, with a search for lower electronic states, 5 runs (10 atoms): 29 to 79 s each on 8 vCPUs (AMD EPYC, Intel Xeon).", "ωB97M-V single point of a molecule in the DFT code, with a search for lower electronic states, 3 runs (10 atoms): 50 to 176 s each on 8 vCPUs (AMD EPYC, AMD EPYC 9755).", "rev-vdW-DF2 single point, with a search for lower electronic states, 3 runs (108 atoms): 46 to 99 s each on 16 vCPUs (AMD EPYC).", "RPBE single point, with a search for lower electronic states, 3 runs (108 atoms): 44 to 88 s each on 16 vCPUs (AMD EPYC).", "HSE06-D3(BJ) single point, with a search for lower electronic states, 2 runs (108 atoms): 15 to 19 s each on one H200.", "ωB97M-V single point, with a search for lower electronic states, 3 runs (108 atoms): 28 to 39 s each on one H200.", "rev-vdW-DF2 single points on 4 structures in the DFT code, with a search for lower electronic states, 2 runs (118 atoms): 247 to 323 s each on 16 vCPUs (AMD EPYC, Intel Xeon).", "RPBE single points on 4 structures in the DFT code, with a search for lower electronic states, 2 runs (118 atoms): 275 to 648 s each on 16 vCPUs (Intel Xeon).", "HSE06-D3(BJ) single points on 4 structures in the DFT code, with a search for lower electronic states (118 atoms): 70 s on one H200.", "ωB97M-V single points on 4 structures in the DFT code, with a search for lower electronic states (118 atoms): 142 s on one H100.", "r²SCAN+rVV10 force constants by finite differences in the DFT code, 10 runs (108 to 118 atoms): 241 to 2,998 s each on 16 vCPUs (AMD EPYC, Intel Xeon).", "r²SCAN+rVV10 force constants by finite differences in the DFT code, 3 runs (10 atoms): 241 to 510 s each on 8 vCPUs (AMD EPYC, AMD EPYC 9755).", "HSE06-D3(BJ) single points on 4 structures in the DFT code, with a search for lower electronic states (118 atoms): 2,543 s on 16 vCPUs (AMD EPYC 9755).", "ωB97M-V single points on 4 structures in the DFT code, with a search for lower electronic states (118 atoms): 12,497 s on 16 vCPUs (Intel Xeon).", "search for bound states with the learned potential PET-MAD and D3(BJ) (118 atoms): 285 s on 16 vCPUs (Intel Xeon).", "HSE06-D3(BJ) single point, with a search for lower electronic states (108 atoms): 15 s on one H100.", "search for low forms with the learned potential PET-MAD and D3(BJ) (108 atoms): 1,321 s on 16 vCPUs (AMD EPYC).", "r²SCAN+rVV10 relaxation of a molecule in the DFT code, with the learned potential OrbMol-v2 choosing the steps, 2 runs (10 atoms): 19 to 28 s each on 16 vCPUs (AMD EPYC).", "a run of the DFT code that needed more memory, 2 runs (10 atoms): 33 to 49 s each on 8 vCPUs (AMD EPYC).", "ωB97M-V single point of a molecule in the DFT code, with a search for lower electronic states, 2 runs (10 atoms): 17 to 19 s each on one H200."]}